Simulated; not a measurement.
{"formula": "CaIr6Al12", "space_group": "R-3m", "property": "electric field gradients and quadrupole couplings", "method": {"name": "r²SCAN", "program": "dft", "known_error": "These runs use's own PAW data, which differ from the ground state's."}, "notes": ["The gradients are for atoms at rest. Vzz is the tensor's principal value of largest size. A coupling is the size of eQVzz/h, for the isotope's tabulated quadrupole moment Q (Stone, IAEA, INDC(NDS)-0833, 2021). A site's number counts its element's sites in the structure's order.", "Spin–orbit coupling is left out, which can move the gradients at and beside Ir. In our tests it moved some heavy elements' by next to nothing, and Bi's in Bi₂Se₃ by over half."], "caution": "Some of these results are doubtful; see the notes after them.", "structure": {"cell": {"a": 11.442, "c": 8.463}, "sites": [["Ca", "3a", 0, 0, 0], ["Ir", "18h", 0.1369, 0.8631, 0.594], ["Al", "18g", 0.38, 0, 0.5], ["Al", "18h", 0.0938, 0.9062, 0.3191]], "relaxed_in": "r²SCAN", "starting_structure": "a guess, made by putting other elements into a known structure and scaling its cell"}, "values": {"sites": {"Ca": {"Vzz_1e21_V_per_m2": -0.69, "asymmetry": 0.0, "isotope": "43Ca", "quadrupole_coupling_size_MHz": 0.677, "highest_NQR_line_MHz": 0.145}, "Ir": {"Vzz_1e21_V_per_m2": 8.49, "asymmetry": 0.99, "isotope": "191Ir", "quadrupole_coupling_size_MHz": 167, "highest_NQR_line_MHz": 96.5}, "Al1": {"Vzz_1e21_V_per_m2": 2.69, "asymmetry": 0.02, "isotope": "27Al", "quadrupole_coupling_size_MHz": 9.53, "highest_NQR_line_MHz": 2.86}, "Al2": {"Vzz_1e21_V_per_m2": 3.17, "asymmetry": 0.93, "isotope": "27Al", "quadrupole_coupling_size_MHz": 11.3, "highest_NQR_line_MHz": 3.01}}}, "ground_state": {"method": "r²SCAN", "program": "dft", "energy_above_hull_meV_per_atom": 121, "magnetic_order": "none"}, "notes_on_the_results": {"notes": ["By Löwdin's projections in the DFT code, Ir's d orbitals hold 8.27 electrons, and dxy + dx²−y² − (dxz + dyz)/2 − dz² is −0.06, with z along the axis of Vzz. These counts move charge from anions to cations, so they compare only between sites with like neighbours, and to about 0.03 electron. A positive imbalance makes Vzz more positive, but uneven p orbitals, which aren't counted, often outweigh it.", "The gradient at Ir is less sure than the known error says.", "At Ca, Al1 and Al2, a coarser mesh of k-points may change the gradient by up to a quarter, or by 0.04 × 10²¹ V/m² where it is small.", "Where the asymmetry is near 1, Vzz's sign and axis say little."]}, "run_times": {"this_property": ["r²SCAN single point with electric field gradients (19 atoms, 9×9×9 k-mesh): 61 s on 4 vCPUs (Intel Xeon).", "r²SCAN single point with electric field gradients on a coarser k-mesh as a check (19 atoms, 7×7×7 k-mesh): 83 s on 4 vCPUs (Intel Xeon).", "r²SCAN single point (19 atoms, 7×7×7 k-mesh): 10 s on 16 vCPUs (AMD EPYC).", "Together these used 12 vCPU-minutes."]}}